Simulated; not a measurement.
{"formula": "Ca2Zr7O16", "space_group": "R-3", "property": "band gap under pressure", "method": {"name": "r²SCAN, from cells of slightly less and more volume with the shape and atoms relaxed, at 0 K", "program": "dft", "known_error": "In our tests of r²SCAN on nine mostly stiff crystals without moments, the gap's dE/d ln V was on average 1.0 eV from the measured one and its dE/dP 7 meV per GPa, though a soft crystal's error per GPa can be many times that."}, "notes": ["The remaining notes are on the crystal's structure and ground state.", "The gap in r²SCAN is typically 20 to 30% too narrow, by our tests."], "caution": "Some of these results are doubtful; see the notes after them.", "values": {"gap_slope_with_pressure_meV_per_GPa": 2.5, "gap_slope_with_log_volume_eV": -0.46, "least_direct_gap_slope_with_log_volume_eV": 0.75, "hydrostatic_bulk_modulus_GPa": 185}, "structure": {"cell": {"a": 6.368, "c": 26.512}, "sites": [["Ca", "6c", 0, 0, 0.3332], ["Zr", "3a", 0, 0, 0], ["Zr", "18f", 0.001, 0.3734, 0.8862], ["O", "6c", 0, 0, 0.2387], ["O", "6c", 0, 0, 0.425], ["O", "18f", 0.0084, 0.2901, 0.9599], ["O", "18f", 0.0141, 0.2906, 0.1361]], "relaxed_in": "r²SCAN", "starting_structure": "a guess, made by putting other elements into another crystal's structure, and relaxing or resizing it with learned potentials"}, "ground_state": {"method": "r²SCAN", "program": "dft", "energy_above_hull_meV_per_atom": 0, "band_gap_eV": 4.43, "magnetic_order": "none"}, "notes_on_the_results": {"notes": ["With 2% less and more volume (steps of 0.02 in ln V), and the shape and atoms relaxed, the pressure changes by +3.86 and −3.53 GPa, which is a bulk modulus of 185 GPa. Each 1% of volume changes a by 0.33% and c by 0.33%.", "The r²SCAN gap changes by +5 meV when squeezed and by −13 meV when stretched, so dE/d ln V is −0.46 eV and dE/dP is 2.5 meV per GPa. The two sides differ, so that slope is rough.", "The least direct gap changes by −19 meV when squeezed and by +11 meV when stretched, so its dE/d ln V is 0.75 eV and its dE/dP is −4.1 meV per GPa. The two sides differ, so that slope is rough.", "A slope of under 1 eV in the volume is within the method's error, so even its sign is unsure."]}, "run_times": {"this_property": ["r²SCAN relaxation in a fixed cell, 5 runs (25 atoms, 196 k-points): from 17 s (3 steps) to 1.8 min (7 steps) on 16 vCPUs, summing to 4.7 min.", "r²SCAN single point with band energies, 3 runs (25 atoms, 32 k-points, bands at 36 k-points): 5 to 11 s each on 16 vCPUs (AMD EPYC), summing to 21 s.", "Together these used 80 vCPU-minutes."]}}